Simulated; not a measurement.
{"film": "amorphous SiOCN with 11% H", "gas": "H₂", "method": "Plane-wave PAW DFT in VASP 6.6.1, at Γ, in fixed periodic cells with one neutral molecule or atom of the gas. The learned potential PET-MAD-S 1.6, with D3, proposed the sites and paths, and chose the optimiser's steps. Any structure here was then relaxed on r²SCAN+rVV10's own forces, with a cutoff of 400 eV and VASP's standard PAW datasets for most non-metals. Those settings also gave the vibrations, and leave multiple bonds such as N₂'s about 1% too long. Energies are single points at those structures, with more accurate datasets and a cutoff of 600 eV, in r²SCAN+rVV10, rev-vdW-DF2, PBE0-D3(BJ) and r²SCAN. The last lacks long-range dispersion, and any of them may prefer another site or path than the first's. Spin is assumed to be absent. Energies have no zero-point or thermal term, unless they say so.", "cells": "The film is modelled by 5 periodic cells, with no surface, which were chosen from 12 for a low energy and a wide gap. Each was built from chosen groups, with no dangling bond, by Wooten, Winer and Weaire's bond switching on our own rough springs, at a chosen 2.25 g/cm³, so its chemistry is assumed, and a deposited film has more defects. The learned potential PET-MAD-S 1.6 then relaxed each, with or without a brief anneal, and kept whichever of 40 or more local disturbances lowered it, and r²SCAN+rVV10 relaxed it to zero stress. This case tried 5 of them, with their atoms relaxed again in VASP.", "check_against_measurements": "This case has no verdict of its own. r²SCAN+rVV10's medians, with zero-point energy, were compared with measurements by marks that were set beforehand. Plain, melt-quenched amorphous SiO₂ passes, against silica glass. For He, Ne, H₂, O₂, Ar and N₂ the barriers to diffusion are off by 0.11 eV (14%) on average, and the permeabilities, at 200 to 1,000 °C, by a factor of 5. With Kr too, the permeabilities' activation energies are off by 0.16 eV (19%). Ar's barriers are too high, and O₂'s and N₂'s too low. SiO₂ of ordinary density that was built by bond switching is too open: its permeabilities are about 30 times too high, and their activation energies just miss their mark of 25%. A looser set of four barriers to diffusion, whose real films may differ from these cells, is off by 44%, and misses its mark of 35%. He's in amorphous ZrSiO₄ is within 1%, and water's is too low by under 10% in SiO₂ and by about a quarter in porous SiCOH, but H₂'s in hydrogenated carbon is six times too high. Against membranes that probably have pores or defects, with no mark, the activation energies of He and H₂ in SiC:H are six to eight times too high, and in the most methylated SiCOH, He's is about 20% too high and CO₂'s a third of the measured one. So a deposited film may pass a gas far more easily than these cells do.", "known_errors": "These are of the barrier to permeation in r²SCAN+rVV10, with percentages of the values' mean size. A case's cells scatter by 0.42 eV (37%) on average, as a standard deviation, so a median of five is itself rough. In cells of 22 films, nearly all of light elements, eight k-points or single points in a second code (our DFT code) each moved it by under 0.01 eV (under 1%) on average. Relaxing at the final settings moved it by 0.02 eV (1%), mostly through one cell that fell by a fifth. In the learned potential, eight copies of the cell with one molecule lowered it by 0.04 eV (3%) on average, and by up to 0.12 eV, in the 20 that converged. A harder search from another seed gave the same value, to 0.03 eV, in 24 of 28 cells, a lower one in two, a higher one in one, and no path in one. ", "film_alone": {"atoms_in_a_cell": {"Si": 40, "O": 40, "N": 18, "C": 10, "H": 14}, "density_g_per_cm3": 2.34, "median_gap_at_Γ_eV": {"r²SCAN+rVV10": 4.68, "rev-vdW-DF2": 4.05, "PBE0-D3(BJ)": 6.46, "r²SCAN": 4.78}}, "definitions": "A cell's path is the lowest that was found on which the gas can go on without end, in any one direction, through the periodic film. A window is a narrow place between two voids, and a top is a maximum of the energy along a path. The barrier to permeation is the highest top's energy minus the free gas's, and is negative where the whole path lies below that. The barrier to diffusion is that top's energy minus the cell's lowest site's, for a gas that has come to equilibrium among the sites. The gas has to stay whole, with no new covalent bond, though it may bind to a metal's ion, and H₂O, NH₃, HF and H₂ to any cation. Nothing here includes pinholes, cracks, grain boundaries, pores wider than a cell or transport after a reaction, any of which can carry far more in a real film. The potential searched the windows, dropping any hop in which the gas reacts, and it alone shows that a path joins up. DFT converged those of its tops that could be the highest, and their rivals, and then relaxed to both sides of the highest. A ring is a loop of the film's bonds at that top. The gas is followed in straight lines from the top to the minima on both sides, and may cross the smallest ring well before or after the top, which counts only if that ring is still whole. A larger ring is also named if one was found around the gas at the top. A top's lowest vibration is taken for the one along the path, and is left out. The gas's vibrations are harmonic, with the film held. One whose force constant is negative or under 0.05 eV/Å² is listed as soft, and is raised to that wherever it's used. The film's strain energy is that of its atoms as they stand, with the gas taken away, minus the relaxed film's. Two of the film's atoms count as bonded up to 0.33 Å beyond their covalent radii's sum, but not a metal to a metal, Si or Ge, nor two cations that only share an edge. A bond is listed as broken or made only if their distance also changes by more than 0.5 Å.", "cells_with_a_value": 5, "doubts": ["Some of these results are doubtful; see the notes after them."], "median_barrier_to_permeation_eV": {"r²SCAN+rVV10": 0.23, "rev-vdW-DF2": 0.29, "PBE0-D3(BJ)": 0.14, "r²SCAN": 0.31}, "methods_with_dispersion_agree_on_that": {"on_the_sign": true, "spread_eV": 0.15, "as_a_percent_of_r²SCAN+rVV10's": 65}, "median_barrier_to_diffusion_eV": {"r²SCAN+rVV10": 0.37, "rev-vdW-DF2": 0.45, "PBE0-D3(BJ)": 0.31, "r²SCAN": 0.36}, "r²SCAN+rVV10's_medians_with_the_gas's_zero-point_energy_eV": {"permeation": 0.36, "diffusion": 0.45}, "rough_permeability": {"about": "By transition-state theory at each cell's highest top alone: (kT/h) × (q_top/q_gas) × exp(−E/kT) × L²/(3V) ÷ RT. E is the barrier to permeation with no zero-point energy, L the path's repeat and V the cell's volume. q_top is the partition function of the gas's vibrations there, less the lowest, and q_gas the free ideal gas's in a unit volume, both from the bottoms of their wells. Every method takes r²SCAN+rVV10's vibrations. For a dilute gas, the flux through a film is this times the difference in pressure, divided by the thickness. It leaves out other paths and tops, tunnelling, the film's own motion and any change in the film on heating. It's therefore uncertain by a power of ten at best, and by many where the barrier is high, the film is cold or the cells differ.", "median_log10_of_mol_per_m_s_Pa": {"25 °C": {"r²SCAN+rVV10": -18.8, "rev-vdW-DF2": -19.9, "PBE0-D3(BJ)": -17.3, "r²SCAN": -20.2}, "200 °C": {"r²SCAN+rVV10": -16.8, "rev-vdW-DF2": -17.5, "PBE0-D3(BJ)": -15.9, "r²SCAN": -17.7}, "400 °C": {"r²SCAN+rVV10": -15.8, "rev-vdW-DF2": -16.3, "PBE0-D3(BJ)": -15.1, "r²SCAN": -16.4}}, "r²SCAN+rVV10's_in_each_cell": {"25 °C": [-14.9, -18.8, -20.0, -13.9, -31.0], "200 °C": [-14.1, -16.8, -17.4, -13.5, -24.4], "400 °C": [-13.6, -15.8, -16.0, -13.2, -21.0]}}, "by_cell": {"cell 1": {"search": "The potential tried 71 windows and relaxed 15 hops among 32 sites, in 9,318 force calls. The path repeats after 11.7 Å. DFT was run at 1 of its 5 tops, and at 1 of rival paths.", "highest_top": {"energy_above_the_free_gas_eV": {"r²SCAN+rVV10": 0.06, "rev-vdW-DF2": 0.08, "PBE0-D3(BJ)": 0.02, "r²SCAN": 0.15}, "r²SCAN+rVV10": {"it_is": "the highest of a few structures that were relaxed across the path, as no saddle converged near the proposed one", "zero-point_energy_above_the_free_gas's_eV": 0.09, "gas's_wavenumbers_per_cm": [200, 340, 420, 440, 4410], "gas's_bonds_Å": [0.743], "nearest_contacts_Å": "H···H 2.09, H···O 2.20, H···O 2.48, H···O 2.70, H···H 2.83, H···Si 2.84", "gas's_Bader_charge": 0.0, "from_its_centre_to_the_untouched_film's_nearest_atom_Å": 2.15, "film's_largest_move_Å": "H 0.10", "film's_strain_energy_eV": 0.01, "film's_bonds_changed": "none", "gas's_atoms_from_its_centre_Å": "H 0.06 -0.18 0.32; H -0.06 0.18 -0.32", "film's_atoms_within_4_Å_of_that_centre": "H -1.50 -0.90 -1.38; O 0.70 -1.08 2.22; O 1.25 2.01 -1.34; H -0.36 -2.10 -1.98; C -1.42 -1.95 -1.71; O -1.30 2.51 -0.89; Si 0.23 2.99 -0.54; N 0.72 2.79 1.09; O -0.64 -2.95 0.98; Si -1.77 -2.99 -0.19; Si 0.02 -2.58 2.41; H 0.83 0.08 -3.54; Si 1.95 -0.49 3.07; H 0.12 3.28 1.76; H -1.50 1.80 2.90; Si 2.25 2.49 1.86; O -3.04 -2.29 0.64; N 2.73 0.99 2.63; Si 2.27 1.85 -2.64"}}, "barrier_to_diffusion_eV": {"r²SCAN+rVV10": 0.19, "rev-vdW-DF2": 0.23, "PBE0-D3(BJ)": 0.18, "r²SCAN": 0.19}, "the_step_across_that_top_in_r²SCAN+rVV10": {"gas's_move_Å": 4.7, "film's_largest_move_Å": 0.0, "smallest_ring_found_that_the_gas_passes_through": "Si₈CN₂O₅", "top_above_the_minima_on_its_two_sides,_at_the_relaxations'_settings_eV": [0.19, 0.16]}}, "cell 2": {"search": "The potential tried 72 windows and relaxed 32 hops among 29 sites, in 23,311 force calls. The path repeats after 11.4 Å. DFT was run at 3 of its 6 tops, and at 1 of rival paths.", "highest_top": {"energy_above_the_free_gas_eV": {"r²SCAN+rVV10": 0.23, "rev-vdW-DF2": 0.29, "PBE0-D3(BJ)": 0.14, "r²SCAN": 0.31}, "r²SCAN+rVV10": {"it_is": "a converged saddle", "zero-point_energy_above_the_free_gas's_eV": 0.13, "gas's_wavenumbers_per_cm": [430, 500, 630, 660, 4290], "gas's_bonds_Å": [0.748], "nearest_contacts_Å": "H···H 1.83, H···H 1.89, H···N 2.18, H···H 2.27, H···H 2.32, H···N 2.43", "gas's_Bader_charge": -0.01, "from_its_centre_to_the_untouched_film's_nearest_atom_Å": 1.67, "film's_largest_move_Å": "H 0.24", "film's_strain_energy_eV": 0.05, "film's_bonds_changed": "none", "gas's_atoms_from_its_centre_Å": "H 0.05 -0.18 -0.33; H -0.05 0.18 0.33", "film's_atoms_within_4_Å_of_that_centre": "H -1.40 -1.15 0.23; H 0.45 1.38 -1.33; N 0.22 0.62 2.44; N 1.30 1.23 -1.87; H 1.41 -1.38 -1.70; H 1.05 1.12 2.13; N -1.66 -2.11 0.00; O -0.45 -2.02 2.25; Si 0.49 -0.99 3.00; O 2.00 2.77 0.10; Si -0.90 -3.13 1.17; H 1.34 -3.23 0.24; C 1.28 -2.17 -2.44; N -1.81 -1.41 -2.75; Si 2.57 2.26 -1.34; Si -2.55 -2.29 -1.42; O 2.03 -1.47 2.80; Si -0.88 1.56 3.37; H 1.15 -3.11 -1.89; Si 1.11 1.07 -3.55; Si -0.21 -1.73 -3.46"}}, "barrier_to_diffusion_eV": {"r²SCAN+rVV10": 0.37, "rev-vdW-DF2": 0.45, "PBE0-D3(BJ)": 0.31, "r²SCAN": 0.36}, "the_step_across_that_top_in_r²SCAN+rVV10": {"gas's_move_Å": 4.8, "film's_largest_move_Å": 0.0, "smallest_ring_found_that_the_gas_passes_through": "Si₉N₆O₃", "top_above_the_minima_on_its_two_sides,_at_the_relaxations'_settings_eV": [0.38, 0.34]}}, "cell 3": {"search": "The potential tried 71 windows and relaxed 10 hops among 21 sites, in 11,728 force calls. The path repeats after 11.6 Å. DFT was run at 1 of its 5 tops, and at 1 of rival paths.", "highest_top": {"energy_above_the_free_gas_eV": {"r²SCAN+rVV10": 0.34, "rev-vdW-DF2": 0.39, "PBE0-D3(BJ)": 0.27, "r²SCAN": 0.44}, "r²SCAN+rVV10": {"it_is": "a converged saddle", "zero-point_energy_above_the_free_gas's_eV": 0.1, "gas's_wavenumbers_per_cm": [250, 340, 400, 700, 4380], "gas's_bonds_Å": [0.743], "nearest_contacts_Å": "H···O 2.16, H···H 2.25, H···N 2.35, H···H 2.45, H···Si 2.59, H···Si 2.71", "gas's_Bader_charge": -0.01, "from_its_centre_to_the_untouched_film's_nearest_atom_Å": 2.1, "film's_largest_move_Å": "H 0.90", "film's_strain_energy_eV": 0.17, "film's_bonds_changed": "none", "gas's_atoms_from_its_centre_Å": "H 0.14 -0.32 0.12; H -0.14 0.32 -0.12", "film's_atoms_within_4_Å_of_that_centre": "H 0.41 0.10 -2.29; O 2.15 -1.11 0.16; H 0.34 0.26 2.48; N -2.47 0.66 -0.16; Si 2.48 0.26 1.07; Si -2.17 1.43 1.29; C 0.91 0.94 -2.77; H -2.62 1.28 -0.96; O -2.15 -1.43 -1.67; C 1.38 0.54 2.69; O -0.91 2.28 1.87; N 2.81 1.49 -0.14; Si -3.04 -0.93 -0.43; H 0.21 1.79 -2.74; O 1.22 -1.99 -2.34; Si 2.30 -2.21 -1.09; Si 2.39 1.60 -1.89; N -2.80 -1.87 0.98; O -2.47 0.34 2.46; H 1.78 -0.31 3.27"}}, "barrier_to_diffusion_eV": {"r²SCAN+rVV10": 0.48, "rev-vdW-DF2": 0.54, "PBE0-D3(BJ)": 0.43, "r²SCAN": 0.49}, "the_step_across_that_top_in_r²SCAN+rVV10": {"gas's_move_Å": 5.9, "film's_largest_move_Å": 0.1, "smallest_ring_found_that_the_gas_passes_through": "Si₈C₂NO₅", "top_above_the_minima_on_its_two_sides,_at_the_relaxations'_settings_eV": [0.47, 0.25]}}, "cell 4": {"search": "The potential tried 73 windows and relaxed 39 hops among 37 sites, in 16,375 force calls. The path repeats after 11.5 Å. DFT was run at 6 of its 6 tops, and at 9 of rival paths.", "highest_top": {"energy_above_the_free_gas_eV": {"r²SCAN+rVV10": 0.0, "rev-vdW-DF2": 0.01, "PBE0-D3(BJ)": -0.05, "r²SCAN": 0.09}, "r²SCAN+rVV10": {"it_is": "a converged saddle", "zero-point_energy_above_the_free_gas's_eV": 0.09, "gas's_wavenumbers_per_cm": [210, 290, 450, 540, 4360], "gas's_bonds_Å": [0.746], "nearest_contacts_Å": "H···H 1.86, H···O 2.37, H···O 2.70, H···N 2.71, H···N 2.74, H···Si 2.99", "gas's_Bader_charge": 0.01, "from_its_centre_to_the_untouched_film's_nearest_atom_Å": 1.84, "film's_largest_move_Å": "H 0.12", "film's_strain_energy_eV": 0.01, "film's_bonds_changed": "none", "gas's_atoms_from_its_centre_Å": "H -0.18 -0.04 0.32; H 0.18 0.04 -0.32", "film's_atoms_within_4_Å_of_that_centre": "H -1.73 0.21 -0.67; O 2.24 1.07 -0.89; N -2.69 -0.12 -0.79; N 1.74 -0.83 2.05; O -0.88 -1.08 2.72; H 0.26 -3.13 0.52; Si 0.50 -1.95 2.53; O 2.61 -2.09 -0.17; Si 2.01 0.77 2.71; O 1.48 -2.05 -2.43; Si 3.09 1.68 0.39; N 2.17 2.22 1.72; Si 3.10 -1.38 1.18; Si -3.50 -0.71 0.61; O -2.76 -1.87 1.48; O -0.53 -0.53 -3.61; N 0.51 -3.36 1.48; O 0.66 0.97 3.54; Si 3.04 0.58 -2.25; Si 0.99 -1.15 -3.69"}}, "barrier_to_diffusion_eV": {"r²SCAN+rVV10": 0.13, "rev-vdW-DF2": 0.15, "PBE0-D3(BJ)": 0.1, "r²SCAN": 0.14}, "the_step_across_that_top_in_r²SCAN+rVV10": {"gas's_move_Å": 3.9, "film's_largest_move_Å": 0.0, "smallest_ring_found_that_the_gas_passes_through": "Si₁₁N₅O₆", "top_above_the_minima_on_its_two_sides,_at_the_relaxations'_settings_eV": [0.13, 0.06]}}, "cell 5": {"search": "The potential tried 71 windows and relaxed 18 hops among 40 sites, in 14,140 force calls. The path repeats after 11.4 Å. DFT was run at 1 of its 3 tops, and at 1 of rival paths.", "highest_top": {"energy_above_the_free_gas_eV": {"r²SCAN+rVV10": 0.95, "rev-vdW-DF2": 1.02, "PBE0-D3(BJ)": 0.9, "r²SCAN": 1.05}, "r²SCAN+rVV10": {"it_is": "a converged saddle", "zero-point_energy_above_the_free_gas's_eV": 0.15, "gas's_wavenumbers_per_cm": [160, 520, 630, 940, 4550], "gas's_bonds_Å": [0.732], "nearest_contacts_Å": "H···O 2.10, H···O 2.13, H···O 2.20, H···O 2.24, H···O 2.43, H···Si 2.64", "gas's_Bader_charge": 0.0, "from_its_centre_to_the_untouched_film's_nearest_atom_Å": 1.76, "film's_largest_move_Å": "H 1.22", "film's_strain_energy_eV": 0.35, "film's_bonds_changed": "none", "gas's_atoms_from_its_centre_Å": "H 0.34 -0.03 0.12; H -0.34 0.03 -0.12", "film's_atoms_within_4_Å_of_that_centre": "O 1.13 -1.97 -0.08; O 0.78 2.12 -0.32; O -1.37 -1.61 0.92; O -1.86 1.40 -0.75; Si -0.18 -2.64 0.60; Si -0.69 2.54 -0.86; O 2.75 0.25 0.36; Si 2.33 1.74 -0.20; Si -2.83 -1.13 1.41; Si -3.33 1.43 0.01; Si 2.49 -2.63 -0.67; N -3.67 -0.23 0.23; O -0.65 -3.65 -0.58; O -1.21 3.55 0.30; O -0.36 2.64 2.74; O -2.64 -0.22 2.76; O 2.88 1.86 -1.73"}}, "barrier_to_diffusion_eV": {"r²SCAN+rVV10": 1.08, "rev-vdW-DF2": 1.18, "PBE0-D3(BJ)": 1.06, "r²SCAN": 1.1}, "the_step_across_that_top_in_r²SCAN+rVV10": {"gas's_move_Å": 6.1, "film's_largest_move_Å": 0.0, "smallest_ring_found_that_the_gas_passes_through": "Si₇N₂O₅", "top_above_the_minima_on_its_two_sides,_at_the_relaxations'_settings_eV": [1.09, 1.09]}}}, "notes_on_the_results": {"doubts": ["In cell 4, r²SCAN+rVV10 confirmed no saddle at 1 of the path's tops, and slid well aside and below the proposal there, so the value may be too low."]}, "run_times": ["r²SCAN+rVV10 relaxation and vibrations of the free gas, in VASP (2 atoms): 198 s on 16 vCPUs (AMD EPYC).", "single points in r²SCAN+rVV10, then rev-vdW-DF2, then r²SCAN, then PBE0-D3(BJ), in VASP, 16 runs (2 to 124 atoms): 162 to 1,680 s each on 16 vCPUs (AMD EPYC, Intel Xeon).", "r²SCAN+rVV10 relaxation of the film alone, in VASP, 7 runs (122 atoms): 182 to 539 s each on 16 vCPUs (AMD EPYC, Intel Xeon).", "the search for sites and paths with the learned potential PET-MAD-S 1.6, 5 runs (124 atoms): 1,341 to 3,300 s each on 16 vCPUs (AMD EPYC, Intel Xeon).", "r²SCAN+rVV10 relaxation of the gas at a site, in VASP, 20 runs (124 atoms): 154 to 798 s each on 16 vCPUs (AMD EPYC, Intel Xeon).", "r²SCAN+rVV10 search for the saddle at a top, in VASP, 25 runs (124 atoms): 315 to 1,600 s each on 16 vCPUs (AMD EPYC, Intel Xeon).", "r²SCAN+rVV10 relaxations from both sides of the highest top, in VASP, 5 runs (124 atoms): 767 to 1,259 s each on 16 vCPUs (AMD EPYC, Intel Xeon).", "single points in r²SCAN+rVV10, in VASP, 10 runs (122 atoms): 192 to 465 s each on 16 vCPUs (AMD EPYC, Intel Xeon).", "r²SCAN+rVV10 vibrations of the gas in the held film, in VASP, 10 runs (124 atoms): 511 to 789 s each on 16 vCPUs (AMD EPYC, Intel Xeon)."]}